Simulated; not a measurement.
{"formula": "CeSb", "space_group": "P4/mmm", "property": "magnetic ground state among collinear orders", "method": {"name": "r²SCAN+rVV10", "program": "dft", "known_error": "On compounds of Ce, Yb and the actinides in our tests, it told rightly whether a magnet has a net moment or is an antiferromagnet in 29 of 41, and gave moments to 30 of 43 that have no magnetic order. Its competing phases and elements may have used any of our builds. Put on one zero, their energies agreed within 0.13 meV per atom in nine of ten, but about one magnetic run in fifty ended in another state."}, "notes": ["The moments are spins alone, and a site's is that within a sphere whose radius is about 0.4 of its atom's shortest bond.", "The values with spin–orbit coupling rest on a further run, with no atom moved and the spins started along c. All the others leave it out. A small change in Ce's spin doesn't show that the coupling matters little.", "A real form can lie above another if it is made at high pressure or temperature. DFT can also misrank two forms, as r²SCAN puts rutile above anatase, and hcp Co above bcc.", "r²SCAN leaves the 4f electron of trivalent Ce at the Fermi level, which can make an insulator a metal. A partly filled 4f shell has several states in r²SCAN, and a calculation can end in one that is up to 0.1 eV per atom above the lowest.", "r²SCAN+rVV10 can give a metal moments that are too large, or that the real one lacks, and can choose the wrong order.", "The moment on Ce is the spin alone, without the orbital moment, which opposes the spin and is usually larger."], "caution": "Some of these results are doubtful; see the notes after them.", "values": {"magnetic_order": "antiferromagnetic", "kind_of_order_is_decided_in_this_method": true, "net_moment_μB_per_formula_unit": 0.0, "site_moments_μB": {"Ce": [1.21, -1.21]}, "with_spin_orbit": {"sizes_of_spin_moments_μB": {"Ce": 1.19}}, "without_it_on_the_same_k_points": {"sizes_of_spin_moments_μB": {"Ce": 1.21}}, "list_of_orders": [{"order": "the ground state's order (spins opposed in none of the Ce–Ce pairs at 3.48 Å, half at 4.06 Å and all at 5.75 Å)", "energy_meV_per_magnetic_atom": -5.7}, {"order": "spins opposed in none of the Ce–Ce pairs at 3.48 Å, half at 4.06 Å and half at 5.75 Å", "energy_meV_per_magnetic_atom": -2.9}, {"order": "spins opposed in none of the Ce–Ce pairs at 3.48 Å, 1/4 at 4.06 Å and half at 5.75 Å", "energy_meV_per_magnetic_atom": -0.8}, {"order": "spins opposed in none of the Ce–Ce pairs at 3.48 Å, all at 4.06 Å and none at 5.75 Å", "energy_meV_per_magnetic_atom": -0.3}, {"order": "parallel spins", "energy_meV_per_magnetic_atom": 0}, {"order": "spins opposed in all of the Ce–Ce pairs at 3.48 Å, none at 4.06 Å and none at 5.75 Å", "energy_meV_per_magnetic_atom": 79}]}, "measured": ["Measured on CeSb (field-aligned paramagnetic phase above the 1/3 plateau, Fm-3m): saturation moment per atom 1 μB (single crystal, SQUID magnetometry)."], "structure": {"cell": {"a": 4.065, "c": 3.482}, "sites": [["Ce", "1a", 0, 0, 0], ["Sb", "1d", 0.5, 0.5, 0.5]], "relaxed_in": "r²SCAN+rVV10", "starting_structure": "a calculated one from the Materials Project"}, "ground_state": {"method": "r²SCAN+rVV10", "program": "dft", "energy_above_hull_meV_per_atom": 267}, "notes_on_the_results": {"notes": ["By their coarse meshes of k-points, the list's energies can be several meV off.", "The crystal lies 267 meV per atom above another structure of this formula, one from the Materials Project in space group Fm-3m.", "Spins are parallel out to 3.48 Å, and opposed in half of the Ce–Ce pairs at 4.06 Å and in half at 5.35 Å. The spins form alternating (100) layers, 4.1 Å apart.", "This is the lowest state found from 13 collinear starts. The list's distances and energies, per Ce, are from rougher runs with fewer k-points, on the structure relaxed from parallel spins. With the two compared states relaxed and with the full k-points, this state lies 4.8 meV per Ce below parallel spins. The list leaves out further states, from +0.4 up.", "Spin–orbit coupling takes the ground state's density of states at the Fermi level from 0.74 to 0.90 per eV per atom. So large a change may come from a sharp peak, and is then unreliable."]}}